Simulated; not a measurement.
{"film": "amorphous In–Zn oxide (In:Zn = 1:2)", "defect": "one added H", "series": "Added H atoms in amorphous In–Zn oxide (In:Zn = 1:2), from site to site", "method": "Plane-wave PAW DFT in our DFT code, at the one k-point (¼, ¼, ¼) and at the film's own fixed lattice. r²SCAN found the structures, with the middle of a smooth cutoff at 330 eV in the searches and then at 540 eV. HSE06, DD-PBE0 and HISS are single points at those structures, at 510 eV. DD-PBE0 has 1/ε∞ = 0.249 of exact exchange, by the film's calculated ε∞, and HISS is a double range-separated hybrid. An even number of electrons was relaxed without spin, and then tested for a lower magnetic state in r²SCAN, but in the hybrids only at saddles with a narrow gap. \"HSE06, relaxed\" is no single point, but has each structure converged again in HSE06. At each charge DFT relaxed starting structures about the site, and for a full shell that stayed there a learned potential proposed more. The lowest form at the site was taken, which needn't be the lowest in the cell. Where hops were searched, it then settled, step by step, into any lower minimum that it reaches with its electrons kept, either over less than 0.2 eV or, if that minimum is no hop away, by a way no higher than its lowest hop. Values are for the settled form unless they say otherwise. H was searched throughout one sphere, of radius 3.5 Å about an O, so its forms lie at different places. At +1 it's a hydroxyl. At −1 it was searched as H⁻ on metal, and separately as a hydroxyl beside two electrons that metals trap within 4.2 Å of the H, and a level takes the lower of those in each method unless it says otherwise. That second search mostly began by drawing two metals together as the O between them made way. It had no learned potential, hops or settling, so how fast its form arises is unknown, and charge 0 wasn't started from it. A formation energy has the Fermi level at the conduction edge, counts O from ½O₂ and H from ½H₂ at rest, and has Kumagai and Oba's correction for a charge's images. A level (q/q′) is the Fermi level at which those charges tie. Levels are counted from the same method's conduction edge in the perfect cell, with its atoms at rest, so a negative one is in the gap and a positive one in the band. That edge is at Γ, from a 2×2×2 mesh. Electrons that spread over more than a quarter of the atoms are the band's, and give no value. Atoms' shares and charges, lengths and harmonic wavenumbers are r²SCAN's. A free energy adds the ideal gas and three modes for each atom that comes or goes, and no other change in the film's vibrations or edges. To see whether the glass itself had relaxed, each full shell's form was undone, with any missing O put back in the best of up to 25 holes. A form one hop away wasn't, and may include such a gain. It's the end of one of the lowest few hops, and others may end lower. In, Ga and Zn count as bonded to O within 2.65, 2.35 and 2.5 Å, and to H within 2.45, 2.2 and 2.25. A bond to O is broken or made if it passes that by 0.15 Å on both sides. Coordinates are in Å from the O, the vacant site, the H or the middle of two H.", "film's_making": "The film is modelled by 7 cubic, periodic and stoichiometric cells of 156 atoms, with no surface and no hydrogen of their own. A learned potential cooled each from a melt, at 10 K/ps from 1,900 to 700 K, at no pressure. 1 more of this film's cells was dropped for beginning to crystallise. r²SCAN relaxed the cells to zero pressure, though a cube keeps a shear stress of about 1 GPa, and aged them: it put a vacancy (neutral, and +2) or a proton at each O, or a hydride beside each metal atom, relaxed, undid that and relaxed again, and kept any form that was over 0.04 eV lower with no O–O or metal–metal bond. A wider search can still find lower ones. A sputtered or ALD film isn't made so, and its structure may differ.", "known_errors": "At 34 sites r²SCAN's search was repeated with twice the effort and another seed. Of their 60 forms, 49 kept their energy within 0.05 eV. Seven came out lower, by up to 0.4 eV (about 30% of r²SCAN's gap), and four higher, by up to 0.75. Forms in five compositions were relaxed again in cells eight times as large, in r²SCAN at the lower cutoff and with no new search. Some bare vacancies then gave their electrons to the band, and fell by 0.4 to 1.5 eV (30% of r²SCAN's gap or more), so the small cell can hold forms that a film wouldn't. They were all three neutral ones whose filled level lay within 0.3 eV of the conduction edge, three of 13 from there to 0.7, and seven of nine at +1 within 0.6, but none of 13 deeper forms. With electrons kept at the defect, 39 levels moved by 0.05 eV (root mean square; 4% of that gap), and 81 formation energies by 0.06, but 20 others, in which more than five atoms move over 0.5 Å, by 0.18 (15%). At the same structures, 16 r²SCAN levels differed in VASP by 0.04 eV, and 40 formation energies by 0.07 (root mean squares; 3 and 5% of the gap). From each method's conduction edge, 29 levels lay on average 0.57 eV higher in r²SCAN than in the RPA with G₀W₀'s edge, and 0.40 higher in HSE06 (19 and 14% of G₀W₀'s gap). DD-PBE0's and HISS's differed from the RPA's by 2 and 5% of it (root mean squares), though their gaps are 17% wider. Those tests were made before the hydroxyl was searched at −1. With about twice the starts its energy stayed within 0.05 eV at 17 of 24 sites, fell at six, by up to 0.3 eV (about 25% of r²SCAN's gap), and rose at one, by 0.4. A site then also starts from the whole cell's other minima, which lowered about one in eight, by a median of 0.3 eV and up to 1.2. Others may be missed by as much. In cells eight times as large, 20 forms with two electrons trapped beside one H were relaxed again too. Five of the nine whose filled level lay over r²SCAN's conduction edge or within 0.3 eV of it gave them to the band, but none of 11 deeper ones. With their electrons kept, their levels moved by 0.05 eV (root mean square; 3% of r²SCAN's gap). With the hydroxyl, 13 r²SCAN levels differed in VASP by 0.02 eV (2% of the gap), and 11 lay on average 0.57 eV over the RPA's, HSE06's 0.36 over, DD-PBE0's 0.04 under and HISS's 0.06 over (19, 12, 1 and 2% of G₀W₀'s gap). The correction for images puts its whole charge at the H, which by a model of two point charges lowers its level by about 0.02 eV.", "lab_check": "We found no measured thermodynamic level or formation energy of this defect in an amorphous film, so those and their trends with composition are unchecked. r²SCAN and HSE06 make H a shallow donor in crystalline ZnO, In₂O₃ and β-Ga₂O₃, as H or muonium is observed to be, while DD-PBE0 and HISS put its (+1/−1) level 0.3 eV under β-Ga₂O₃'s conduction edge. In dense amorphous InGaZnO₄ each method makes the lowest H⁺ stabler than the lowest H⁻ up to the conduction edge, in all eight cells, and in HSE06 no neutral atom was stable at any of 58 sites, as measured carriers and muons imply. A hydroxyl beside two trapped electrons, which was searched after that check, is stabler than the cell's lowest H⁺ at the edge in one of them in DD-PBE0 and HISS, and in none in r²SCAN or HSE06. With no bar set, H⁻'s filled level there (at the 50 or so sites where it stood out from the valence band) was on average 27% shallower in HSE06 than a measured state that grows with H but may be OH's, and 3 to 6% deeper in HISS and DD-PBE0. Five of hydrogen's harmonic wavenumbers in crystalline ZnO and In₂O₃ were 5.3% from measured ones in r²SCAN (root mean square, with the stretches' anharmonicity taken out), which just misses our bar of 5%. HSE06's gap of amorphous InGaZnO₄ is 21% under measured ones, and DD-PBE0's and HISS's are 8 to 9% over.", "cell": {"atoms": "In24 Zn48 O84", "side_Å": 12.48, "film's_density_g/cm³": 6.17}, "site": "cell 4, site 141, an O that was chosen at random, apart from its cell's others", "cell's_gap_eV": {"r²SCAN": 0.91, "HSE06": 2.02, "DD-PBE0": 2.7, "HISS": 2.91, "HSE06, relaxed": 2.09}, "calculated_static_permittivity_in_the_correction": 14.1, "charges": [{"charge": "+1", "starting_structures": "53, of which 15 went to another place or bonding", "hydrogen_is": "a hydroxyl", "hydrogen": [{"nearest_O_Å": 1.005, "next_O_Å": 1.61, "between_those_O_Å": 2.61, "nearest_O's_metals": "In at 2.15 Å (6 O), In at 2.16 Å (5 O)", "Bader_charge_e": 0.61}], "from_the_chosen_site_Å": 1.46, "film's_change": {"furthest_move": "In by 0.97 Å", "move_over_0.5_Å": "1 In, 1 O and 1 Zn", "bonds_broken": "2 In–O and 1 Zn–O", "bonds_made": "1 In–O and 1 Zn–O"}, "atoms_within_3.5_Å_xyz": "H 0.00 0.00 0.00; O -0.52 -0.46 -0.73; O 0.79 0.68 1.22; Zn -0.30 2.12 0.61; In 0.53 -2.34 -0.57; In -1.42 0.84 -2.18; O 0.41 -2.27 1.51; Zn -0.35 0.32 2.75; Zn 2.03 0.34 -2.01; O -1.14 2.52 -1.01; O -1.83 1.47 1.78; O 2.29 -1.46 -1.38; Zn 2.57 1.41 1.03; O 2.60 1.85 -0.87; In -3.29 0.26 0.91; Zn -1.38 -2.23 2.21; O 0.67 1.00 -3.24", "H's_wavenumbers_cm⁻¹": [2888, 1276, 907], "formation_energy_eV": {"r²SCAN": -1.18, "HSE06": -1.02, "DD-PBE0": -0.72, "HISS": -0.75, "HSE06, relaxed": -0.96}, "of_which_the_images'_correction_in_r²SCAN_eV": 0.09}, {"charge": "0", "searched_without": "any start from the hydroxyl beside trapped electrons, which with one electron may be a form too, and the lowest", "starting_structures": "2, of which 1 gave electrons to the conduction band", "hydrogen_is": "H on metal", "hydrogen": [{"nearest_O_Å": 2.231, "its_metals": "Zn at 1.69 Å (4 O), In at 2.06 Å (5 O)", "Bader_charge_e": -0.25}], "from_the_chosen_site_Å": 2.87, "film's_change": {"furthest_move": "O by 0.78 Å", "move_over_0.5_Å": "1 O and 1 Zn", "bonds_broken": "1 In–O and 1 Zn–O", "bonds_made": "1 In–O and 1 Zn–O"}, "formation_energy_eV": {"r²SCAN": 1.94, "HSE06": 2.29, "DD-PBE0": 2.3, "HISS": 2.4}}, {"charge": "−1", "searched_as": "H⁻ on metal", "starting_structures": "45, of which 3 went to another place or bonding and 12 gave electrons to the conduction band", "hydrogen_is": "H on metal", "hydrogen": [{"nearest_O_Å": 2.409, "its_metals": "Zn at 1.83 Å (4 O), In at 1.89 Å (5 O), In at 2.28 Å (5 O)", "Bader_charge_e": -0.47}], "from_the_chosen_site_Å": 2.97, "film's_change": {"furthest_move": "O by 0.86 Å", "move_over_0.5_Å": "1 O and 1 Zn", "bonds_broken": "1 In–O and 1 Zn–O", "bonds_made": "1 In–O and 1 Zn–O"}, "atoms_within_3.5_Å_xyz": "H 0.00 0.00 0.00; Zn 1.79 0.29 -0.28; In 0.00 -1.23 1.43; In -2.10 0.85 -0.29; O 0.97 1.22 -1.84; O -1.98 -0.37 1.46; O 2.01 -1.48 0.57; Zn 0.42 -0.47 -2.73; O -2.20 -0.66 -1.70; O 0.35 -2.20 -1.88; O 0.47 0.54 2.84; O -1.41 2.52 0.73; O 2.32 1.83 0.87; Zn -0.66 2.01 2.36; Zn -1.60 -2.43 -1.32; O -1.30 -2.92 0.56", "H's_wavenumbers_cm⁻¹": [1352, 1095, 571], "highest_filled_Kohn–Sham_level_with_over_8%_on_H,_where_near_or_over_the_valence_edge_eV": {"r²SCAN": -0.66, "HSE06": -1.58, "DD-PBE0": -2.24, "HISS": -2.34, "HSE06, relaxed": -1.64}, "formation_energy_eV": {"r²SCAN": 1.29, "HSE06": 1.1, "DD-PBE0": 0.8, "HISS": 0.63, "HSE06, relaxed": 1.08}, "of_which_the_images'_correction_in_r²SCAN_eV": 0.07, "to_add_for_a_free_energy_eV": {"for its H, against 0.05 bar of H₂": {"100 °C": 0.3}}}, {"charge": "−1", "searched_as": "a hydroxyl beside two trapped electrons", "starting_structures": "95, of which 73 gave electrons to the conduction band, 4 trapped their charge elsewhere in the film and 4 went to another place or bonding", "hydrogen_is": "a hydroxyl", "hydrogen": [{"nearest_O_Å": 0.97, "next_O_Å": 2.68, "between_those_O_Å": 3.23, "nearest_O's_metals": "Zn at 2.00 Å (4 O), Zn at 2.03 Å (4 O), Zn at 2.13 Å (4 O)", "Bader_charge_e": 0.54}], "trapped_electrons": {"of_the_highest_filled_level": "In with 3 O has 24% (and gains 0.83 e), Zn with 4 O has 5% (and gains 0.06 e)", "closest_of_those_metals": "In–Zn at 3.07 Å, against 3.26 in the perfect film"}, "from_the_chosen_site_Å": 3.45, "film's_change": {"furthest_move": "In by 1.60 Å", "move_over_0.5_Å": "2 In, 6 O and 1 Zn", "bonds_broken": "5 In–O and 2 Zn–O", "bonds_made": "3 In–O"}, "atoms_within_3.5_Å_xyz": "H 0.00 0.00 0.00; O -0.28 -0.68 0.63; Zn -0.29 -2.23 -0.63; In 1.07 2.01 0.87; Zn -2.00 -0.02 1.52; Zn 1.36 -0.86 1.98; O -0.93 2.48 0.41; O -0.19 -1.50 -2.40; O 2.67 -1.45 0.62; In -2.26 1.88 -1.06; O -3.13 0.33 -0.02; O 2.68 0.24 -1.93; O -1.16 1.64 -2.72; Zn 3.42 0.27 -0.09", "H's_wavenumbers_cm⁻¹": [3623, 848, 664], "trapped_electrons'_Kohn–Sham_level_eV": {"r²SCAN": 0.19, "HSE06": -0.27, "DD-PBE0": -0.89, "HISS": -0.62, "HSE06, relaxed": -0.44}, "formation_energy_eV": {"r²SCAN": 1.56, "HSE06": 1.31, "DD-PBE0": 1.03, "HISS": 1.09, "HSE06, relaxed": 1.27}, "of_which_the_images'_correction_in_r²SCAN_eV": 0.06, "relaxed_at_+1,_in_r²SCAN_at_the_lower_cutoff": {"over_the_form_given_at_+1_eV": 1.56, "film's_furthest_atom_from_its_first_place_Å": 1.83}}], "level_(+1/−1)_from_the_conduction_edge_eV": {"r²SCAN": 1.23, "HSE06": 1.06, "DD-PBE0": 0.76, "HISS": 0.69, "HSE06, relaxed": 1.02}, "that_level_with_each_form_at_−1_eV": {"searched as H⁻ on metal": {"r²SCAN": 1.23, "HSE06": 1.06, "DD-PBE0": 0.76, "HISS": 0.69, "HSE06, relaxed": 1.02}, "searched as a hydroxyl beside two trapped electrons": {"r²SCAN": 1.37, "HSE06": 1.17, "DD-PBE0": 0.87, "HISS": 0.92, "HSE06, relaxed": 1.12}}, "stable_charge_at_the_conduction_edge,_before_any_hop": {"r²SCAN": "+1", "HSE06": "+1", "DD-PBE0": "+1", "HISS": "+1", "HSE06, relaxed": "+1"}, "those_methods_agree_on_it": true, "notes": ["At charge 0, in relaxed HSE06, the electrons lie in the conduction band, so there is no value.", "At charge 0, the program warns of gap_may_close in relaxed HSE06.", "At charge 0, relaxing in HSE06 led to another structure, with a move of 1.6 Å, so that has no value.", "In the first form at −1, the film doesn't go back once the defect is undone, but in r²SCAN stays 0.07 eV over where it began.", "In the second form at −1, in r²SCAN and HSE06, the highest filled level lies over the conduction edge or within 0.3 eV of it, so in a larger cell the band may take its electrons.", "In the second form at −1, the film doesn't go back once the defect is undone, but in r²SCAN stays 1.20 eV over where it began."], "note_on_the_runs": "A run of rough relaxations has up to four, with the time of all and the steps of the longest.", "run_times": ["rough r²SCAN relaxations of a search, in our DFT code, 57 runs (156 to 157 atoms): 72 to 3,587 s each on 4 vCPUs (AMD EPYC, Intel Xeon).", "relaxations with a learned potential, and not DFT, 2 runs (157 atoms): 6 s each on one shared H100.", "r²SCAN relaxation and single point, in our DFT code, 6 runs (156 to 157 atoms): 301 to 1,084 s each on 8 vCPUs (Intel Xeon).", "single points in HSE06, DD-PBE0, HISS, with the search for lower states, in our DFT code, 4 runs (157 atoms): 41 to 164 s each on one H100.", "HSE06 relaxation and single point, in our DFT code, 4 runs (157 atoms): 22 to 60 s each on one H100.", "r²SCAN force constants by finite differences, in our DFT code, 3 runs (157 atoms): 293 to 1,056 s each on 8 vCPUs (AMD EPYC, Intel Xeon).", "the molecule H₂ in each method, in our DFT code (2 atoms): 80 s on one H200.", "rough r²SCAN relaxations of a search, in our DFT code (156 atoms): 7 s on one H200.", "r²SCAN relaxation and single point, in our DFT code (156 atoms): 18 s on one H200.", "single points in HSE06, DD-PBE0, HISS, with the search for lower states, in our DFT code (156 atoms): 35 s on one H200.", "HSE06 relaxation and single point, in our DFT code (156 atoms): 27 s on one H200.", "single points in r²SCAN, HSE06, DD-PBE0, HISS, with the search for lower states, in our DFT code (156 atoms): 111 s on one H200.", "single points in HSE06, with the search for lower states, in our DFT code (156 atoms): 34 s on one H200."]}